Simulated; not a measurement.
{"formula": "Ce3Al", "space_group": "P6_3/mmc", "property": "relaxed structure and ground state", "method": {"name": "BLYP", "program": "dft", "in_general": "The crystal is relaxed with density functional theory in a plane-wave PAW code, using BLYP, a GGA functional, with spin. DFT starts from a learned potential's guess (PET-MAD or PET-OMat) where that lies near the starting structure, and from the starting structure too where the guess goes far. A few collinear magnetic orders are tried wherever a moment survives, and the relaxation keeps the starting symmetry unless such an order lowers it. All this is at 0 K, for perfectly ordered crystals, without zero-point energy, spin–orbit coupling, a Hubbard U or long-range dispersion forces."}, "notes": ["Ce's 4f electrons are in the valence. Functionals often place such levels poorly, and we haven't tested BLYP on them."], "caution": "Some of these results are doubtful; see the notes after them.", "structure": {"cell": {"a": 6.928, "c": 5.446}, "sites": [["Ce", "6h", 0.8189, 0.6378, 0.25], ["Al", "2c", "1/3", "2/3", 0.25]], "relaxed_in": "BLYP", "starting_structure": "a measured one from the Crystallography Open Database", "before_relaxation": {"space_group": "P6_3/mmc", "cell": {"a": 7.043, "c": 5.451}, "sites": [["Ce", "6h", 0.8238, 0.6476, 0.25], ["Al", "2c", "1/3", "2/3", 0.25]]}}, "values": {"volume_Å3_per_atom": 28.3, "density_g_per_cm3": 6.56, "formation_energy_eV_per_atom": -0.188, "band_gap_eV": 0.0, "magnetic_order": "ferromagnetic", "net_spin_moment_μB_per_formula_unit": 2.52, "largest_atomic_spin_moment_μB": 0.73}, "measured": ["Measured at an unlisted temperature: a = 7.043 Å and c = 5.451 Å (Havinga, Journal of the Less-Common Metals 41, 241, 1975; COD 1540060). The relaxed volume is 3.3% smaller. In the measured cell, the relaxed fractional coordinates put every atom within 0.06 Å of its measured place."], "notes_on_the_results": {"notes": ["Relaxed Ce₃Al: space group P6_3/mmc, 8 atoms in the primitive cell, 28.30 Å³ per atom, 6.56 g/cm³", "Neighbours: Ce has 8 Ce (2 at 3.16, 4 at 3.48 and 2 at 3.76 Å) and 4 Al (2 at 3.28 and 2 at 3.47 Å) [anticuboctahedron]. Al has 12 Ce (6 at 3.28 and 6 at 3.47 Å) [anticuboctahedron].", "DFT ends in this structure both from the starting structure and from a learned potential's guess.", "Formation energy: −0.188 eV per atom, from fcc Ce (space group Fm-3m) and fcc Al (space group Fm-3m).", "Magnetism: undecided, since the lowest states are too close to rank with confidence. One has opposed spins and no net moment, and the results here are for another, which is ferromagnetic, with a net moment of 2.52 μB per formula unit (μ₀M = 0.259 T). The moments within atomic spheres, whose radii are about 0.4 of each atom's shortest bond and so grow with it, are Ce 0.73 μB.", "This is the lowest state found from 15 collinear starts. On the structure relaxed from parallel spins, rougher runs with fewer k-points give the states these energies in meV per Ce, by the share of Ce–Ce pairs that are opposed: parallel, 0; none at 3.16 Å, half at 3.48 Å and none at 3.76 Å, +1.6; none at 3.16 Å, half at 3.48 Å and 2/3 at 3.76 Å, +5.3; none at 3.16 Å, 1/3 at 3.48 Å and 2/3 at 3.76 Å, +8.1. With the full k-points, and relaxed only where that promised a gain, the best other state lies 2.9 meV per Ce higher. The list leaves out further states, from +8.2 up.", "Band gap (BLYP): none, so it is a metal. The density of states at the Fermi level, averaged over about 0.1 eV, is 3.88 per eV per atom. Its spin polarisation is 51%, in favour of the majority spin."]}, "run_times": {"this_calculation": ["BLYP single point, 36 runs: from 3 s (8 atoms, 175 k-points, light settings) to 14 min (8 atoms, 175 k-points, spin-polarised, light settings) on 4 vCPUs, summing to 78 min.", "BLYP single point, 14 runs (spin-polarised): from 16 s (16 atoms, 245 k-points) to 4.1 min (16 atoms, 126 k-points, light settings) on 16 vCPUs (AMD EPYC), summing to 20 min.", "BLYP relaxation, 3 runs (8 atoms): from 24 s (80 k-points, spin-polarised, 4 steps) to 40 s (189 k-points, spin-polarised, 3 steps) on 4 vCPUs (AMD EPYC), summing to 96 s.", "BLYP relaxation (8 atoms, 252 k-points, spin-polarised, 5 steps): 19 s on 16 vCPUs (AMD EPYC).", "BLYP single point with band energies (8 atoms, 490 k-points, bands at 106 k-points, spin-polarised): 22 s on 16 vCPUs (AMD EPYC).", "Together these used 11 vCPU-hours."]}}